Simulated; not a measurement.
{"material": "amorphous SiO₂/largely crystalline HfO₂ with an oxide layer of 75% Nb and 25% Mo", "family": "dipole layers between amorphous silica and largely crystalline hafnia", "design": {"dopant": "Mo", "codopant": "Nb", "share": 75}, "added_cations_1e14_per_cm2": {"Mo": 1.81, "Nb": 5.44}, "method": "Learned potentials made this structure. NEP89 quenched the two films, and PET-MAD relaxed them, and then, with every mass set to 25 u, melted the middle of the stack at 5000 K, held it at 3200 K for 4.5 ps, cooled it to 1400 K in 9 ps and then to 100 K, and relaxed it. r²SCAN at 500 eV (PAW, Γ point, dipole correction) then relaxed it for up to 12 steps, towards 0.12 eV/Å. Atoms tagged 0 stayed where the potentials put them, and those tagged 2 moved as one body. The undoped stacks' and crystalline oxides' values were calculated beforehand in the DFT code, with the same PAW files. A threshold shift is the vacuum step of a blank, which is the same stack with a layer of HfO₂, less this stack's.", "check_against_measurements": "This method missed its check: for six elements, differences between mean shifts were 0.32 V off, where 0.25 was allowed and predicting no change gives 0.44. That supports a large change's direction, and not its size. The other quantities are unchecked. No measured shift was compared for Mo. No measured shift was compared for Nb.", "limits": "There is no silicon channel, gate metal or fixed charge, and the layer was put at the interface by hand. The potentials have no explicit long-range electrostatics. PET-MAD's energies favour large dipoles more than r²SCAN's do, so it probably exaggerates differences between layers. The slab's free faces can set its gap. The melt's height is fixed by an assumed volume for each oxide, which the added thickness mostly repeats.", "note": "This is one small glass. Its step scatters from glass to glass by 0.6 to 1.2 V, depending on the layer, so only the mean of many is a prediction. A state's shares are as the DFT code divides it among the atoms, and another division would give other shares.", "zero_of_the_shifts": "The blank only adds HfO₂ to HfO₂, which should shift nothing, yet its vacuum step lies 0.26 ± 0.05 V from that of the stack with no layer, for an unknown cause. So the zero of these shifts is unsure by about that much, and those from the blank were mostly more negative than the measured ones. This layer's mean shift is negative from the blank and positive from the stack with no layer, so the calculation doesn't show which way it moves a threshold.", "threshold_shift_of_all_cells_V": {"mean": -0.178, "standard_error": 0.065, "cells": 124, "mean_from_the_stack_with_no_layer": 0.084}, "r2SCAN": {"vacuum_step_hafnia_less_silica_eV": -2.497, "slab_gap_eV": 2.652, "highest_filled_state_shares": {"O": 0.95, "Si": 0.03, "Hf": 0.01, "Nb": 0.01, "Mo": 0.0}, "lowest_empty_state_shares": {"O": 0.36, "Si": 0.0, "Hf": 0.04, "Nb": 0.1, "Mo": 0.5}, "threshold_shift_V": 0.553, "largest_force_left_eV_per_angstrom": 0.11, "dopants": {"Mo": {"effective_coordination_number": 4.42, "oxygen_bond_angstrom": 1.801, "share_of_its_oxygens_on_Si": 0.0, "share_of_its_oxygens_on_Hf": 0.56}, "Nb": {"effective_coordination_number": 4.49, "oxygen_bond_angstrom": 1.911, "share_of_its_oxygens_on_Si": 0.19, "share_of_its_oxygens_on_Hf": 0.59}}, "Si_O_Si_bridges": 43, "oxygens_on_one_Si": 10, "O_O_bonds": 0}, "structure_from_the_learned_potentials": {"cell_angstrom": [10.5, 10.5, 30.0], "elements": "O O O O O Si Si O Si Si Si Si O O O O O O Si O O O Si O Si Si O Si Si O O O O O O Si O O O O Si O O O O Si Si Si O O O Si Si Si O O O O O O O Si O O O Si O O Si Si O O Hf Hf O Hf Hf O Hf O O O O O Hf O O O O Hf O O Hf Hf Hf Hf Hf O Hf O O Hf Hf O O O O O O O O Hf O O Hf O Hf O O O O O Hf O O Hf O O O O O Hf O O O O Hf O Hf O O O Hf O O O Nb O O O Mo O O O O O Nb O O Nb O Nb O O Nb O Nb O O O O O Mo", "tags": "11100010101011010011110001001100010111001110101101010011110111000111000021212112221112111112212111112221211122222222222121111112212221112112122211111111111111111111111111111", "positions_angstrom": [[7.382, 0.699, 9.768], [1.086, 7.965, 9.466], [10.16, 7.833, 12.483], [3.056, 2.138, 5.259], [9.836, 2.84, 7.552], [6.588, 8.017, 8.509], [9.208, 6.579, 12.076], [6.633, 6.939, 7.305], [2.667, 8.238, 9.243], [5.746, 5.693, 6.817], [4.542, 5.252, 12.956], [9.728, 3.36, 5.998], [9.227, 9.536, 10.489], [1.764, 0.421, 14.285], [7.892, 8.933, 8.354], [2.106, 1.614, 11.822], [4.562, 0.267, 6.426], [6.863, 2.815, 7.492], [6.317, 7.271, 11.54], [1.413, 3.697, 10.57], [6.429, 1.898, 12.05], [6.394, 7.328, 9.934], [1.737, 2.535, 6.093], [1.404, 1.349, 7.169], [3.181, 6.99, 6.672], [0.562, 6.462, 9.872], [0.522, 5.616, 8.501], [4.098, 9.515, 7.293], [9.839, 9.331, 11.966], [0.798, 9.982, 11.933], [2.936, 9.624, 8.445], [5.341, 8.984, 8.182], [10.031, 4.957, 6.123], [10.093, 2.404, 12.09], [1.696, 6.51, 6.271], [0.821, 2.283, 11.048], [3.491, 8.394, 10.617], [3.761, 6.44, 13.746], [3.284, 7.019, 8.307], [5.412, 4.876, 8.178], [1.94, 0.279, 12.687], [0.456, 1.514, 9.686], [5.644, 5.89, 11.982], [1.871, 3.975, 6.861], [3.54, 4.477, 11.981], [6.883, 3.196, 5.897], [4.051, 7.185, 15.158], [1.951, 4.67, 11.757], [3.531, 8.483, 6.17], [1.238, 4.326, 13.144], [0.426, 2.668, 5.137], [4.36, 9.434, 11.481], [5.512, 3.273, 8.292], [0.095, 1.511, 8.124], [9.574, 6.318, 10.496], [7.771, 7.304, 12.168], [1.637, 6.098, 11.047], [4.406, 8.734, 14.997], [6.562, 4.777, 5.768], [4.942, 0.211, 10.679], [8.882, 10.067, 13.064], [8.52, 10.176, 9.174], [9.449, 0.382, 8.027], [4.343, 6.039, 6.092], [8.344, 2.953, 5.29], [6.112, 1.335, 10.549], [5.574, 2.653, 9.771], [5.564, 8.585, 12.125], [0.892, 5.282, 6.963], [4.426, 1.811, 6.05], [4.299, 2.592, 7.473], [5.72, 2.302, 5.202], [7.371, 1.804, 24.433], [7.282, 0.152, 20.327], [2.118, 0.66, 24.852], [3.574, 0.011, 14.992], [3.87, 1.811, 24.432], [5.953, 1.642, 21.039], [7.312, 7.571, 20.816], [2.115, 5.914, 24.86], [0.367, 3.064, 22.854], [9.118, 8.354, 24.802], [5.251, 6.924, 20.952], [7.87, 3.289, 13.99], [2.544, 0.684, 18.481], [5.622, 0.66, 24.856], [0.548, 3.415, 19.809], [7.238, 4.821, 16.56], [3.864, 0.125, 19.951], [7.351, 3.298, 20.718], [8.974, 9.659, 21.263], [0.365, 5.589, 23.046], [3.865, 7.064, 24.43], [9.954, 3.573, 13.714], [9.118, 9.722, 23.324], [4.103, 5.456, 20.099], [0.261, 5.313, 20.355], [5.45, 4.208, 21.121], [6.152, 0.853, 16.809], [2.786, 7.034, 16.163], [9.115, 5.912, 24.863], [0.367, 1.807, 24.433], [5.619, 9.725, 23.327], [2.071, 9.132, 21.235], [5.617, 5.916, 24.86], [4.632, 1.371, 14.226], [5.803, 9.45, 21.258], [0.987, 7.093, 19.581], [7.37, 0.339, 23.035], [5.617, 3.102, 24.807], [9.118, 3.099, 24.816], [2.117, 9.728, 23.324], [2.114, 8.355, 24.796], [0.367, 8.315, 22.843], [7.368, 7.061, 24.432], [0.367, 0.342, 23.038], [9.117, 4.471, 23.341], [7.377, 3.062, 22.854], [5.614, 8.356, 24.802], [7.714, 9.949, 16.593], [3.868, 8.316, 22.844], [0.909, 0.56, 19.592], [0.255, 1.9, 20.884], [2.292, 5.072, 21.061], [9.765, 1.714, 14.907], [0.138, 8.636, 20.598], [4.825, 4.835, 18.216], [7.372, 8.311, 22.846], [3.867, 5.588, 23.047], [0.19, 7.435, 17.054], [3.871, 0.342, 23.04], [5.618, 4.476, 23.338], [2.119, 3.102, 24.808], [9.923, 9.392, 15.727], [8.659, 1.692, 20.702], [7.336, 8.808, 19.322], [0.366, 7.063, 24.43], [2.218, 1.645, 21.571], [3.956, 8.63, 20.687], [9.116, 0.655, 24.854], [9.042, 4.382, 21.257], [7.37, 5.588, 23.046], [2.115, 4.475, 23.336], [3.869, 3.064, 22.85], [9.867, 9.229, 18.796], [5.264, 6.35, 15.827], [9.014, 8.644, 17.315], [3.318, 4.112, 15.916], [4.153, 0.455, 16.915], [5.249, 4.211, 14.017], [8.025, 5.259, 18.141], [6.748, 0.96, 18.608], [1.889, 5.161, 18.031], [3.503, 7.283, 19.232], [9.337, 7.026, 20.874], [3.372, 9.951, 12.682], [1.844, 7.461, 17.761], [7.032, 0.921, 14.847], [0.406, 4.128, 15.694], [6.262, 2.489, 13.831], [3.527, 2.603, 19.378], [3.959, 1.922, 20.981], [7.184, 5.899, 19.598], [8.075, 7.051, 17.349], [8.866, 0.169, 14.851], [1.772, 2.192, 17.268], [5.28, 4.558, 16.464], [2.175, 9.308, 17.823], [5.826, 2.741, 16.192], [9.748, 5.238, 18.455], [7.652, 3.556, 18.763], [9.261, 5.295, 12.991], [1.771, 3.91, 16.766]]}, "structure_after_r2SCAN": {"cell_angstrom": [10.5, 10.5, 30.0], "elements": "O O O O O Si Si O Si Si Si Si O O O O O O Si O O O Si O Si Si O Si Si O O O O O O Si O O O O Si O O O O Si Si Si O O O Si Si Si O O O O O O O Si O O O Si O O Si Si O O Hf Hf O Hf Hf O Hf O O O O O Hf O O O O Hf O O Hf Hf Hf Hf Hf O Hf O O Hf Hf O O O O O O O O Hf O O Hf O Hf O O O O O Hf O O Hf O O O O O Hf O O O O Hf O Hf O O O Hf O O O Nb O O O Mo O O O O O Nb O O Nb O Nb O O Nb O Nb O O O O O Mo", "tags": "11100010101011010011110001001100010111001110101101010011110111000111000021212112221112111112212111112221211122222222222121111112212221112112122211111111111111111111111111111", "positions_angstrom": [[7.438, 0.708, 9.753], [1.106, 7.985, 9.475], [10.358, 7.949, 12.47], [3.056, 2.138, 5.259], [9.836, 2.84, 7.552], [6.588, 8.017, 8.509], [9.4, 6.679, 12.162], [6.633, 6.939, 7.305], [2.692, 8.242, 9.25], [5.746, 5.693, 6.817], [4.75, 5.24, 12.902], [9.728, 3.36, 5.998], [9.311, 9.572, 10.48], [1.948, 0.555, 14.194], [7.892, 8.933, 8.354], [2.307, 1.675, 11.719], [4.562, 0.267, 6.426], [6.863, 2.815, 7.492], [6.5, 7.295, 11.549], [1.641, 3.729, 10.461], [6.524, 1.878, 12.009], [6.475, 7.328, 9.942], [1.737, 2.535, 6.093], [1.404, 1.349, 7.169], [3.181, 6.99, 6.672], [0.657, 6.456, 9.866], [0.522, 5.616, 8.501], [4.098, 9.515, 7.293], [10.04, 9.43, 11.909], [1.008, 10.057, 11.802], [2.936, 9.624, 8.445], [5.341, 8.984, 8.182], [10.031, 4.957, 6.123], [10.322, 2.544, 12.068], [1.696, 6.51, 6.271], [1.0, 2.351, 10.977], [3.555, 8.397, 10.606], [3.924, 6.41, 13.675], [3.284, 7.019, 8.307], [5.412, 4.876, 8.178], [2.123, 0.356, 12.601], [0.493, 1.558, 9.678], [5.932, 5.883, 12.038], [1.871, 3.975, 6.861], [3.788, 4.516, 11.848], [6.883, 3.196, 5.897], [4.253, 7.173, 15.065], [2.198, 4.711, 11.629], [3.531, 8.483, 6.17], [1.492, 4.405, 13.034], [0.426, 2.668, 5.137], [4.471, 9.412, 11.445], [5.512, 3.273, 8.292], [0.095, 1.511, 8.124], [9.74, 6.266, 10.616], [7.959, 7.411, 12.165], [1.848, 6.131, 10.933], [4.542, 8.738, 14.937], [6.562, 4.777, 5.768], [5.029, 0.181, 10.627], [9.211, 10.232, 13.065], [8.547, 10.164, 9.168], [9.449, 0.382, 8.027], [4.343, 6.039, 6.092], [8.344, 2.953, 5.29], [6.165, 1.334, 10.513], [5.588, 2.648, 9.769], [5.669, 8.571, 12.109], [0.892, 5.282, 6.963], [4.426, 1.811, 6.05], [4.299, 2.592, 7.473], [5.72, 2.302, 5.202], [7.704, 1.935, 24.328], [7.601, 0.286, 20.175], [2.451, 0.792, 24.748], [3.732, 0.016, 14.936], [4.203, 1.942, 24.328], [6.293, 1.78, 20.892], [7.648, 7.65, 20.723], [2.448, 6.045, 24.756], [0.701, 3.195, 22.749], [9.451, 8.485, 24.697], [5.576, 7.031, 20.822], [8.118, 3.346, 13.77], [2.83, 0.736, 18.404], [5.956, 0.791, 24.751], [0.883, 3.497, 19.722], [7.576, 4.887, 16.444], [4.177, 0.249, 19.845], [7.675, 3.477, 20.592], [9.322, 9.821, 21.162], [0.699, 5.72, 22.941], [4.199, 7.195, 24.326], [10.239, 3.704, 13.698], [9.452, 9.853, 23.219], [4.408, 5.568, 19.967], [0.598, 5.411, 20.251], [5.74, 4.321, 21.02], [6.373, 0.872, 16.639], [3.036, 6.988, 16.12], [9.449, 6.043, 24.758], [0.7, 1.938, 24.329], [5.952, 9.856, 23.223], [2.42, 9.238, 21.141], [5.951, 6.047, 24.755], [5.016, 1.224, 14.299], [6.142, 9.58, 21.146], [1.291, 7.214, 19.514], [7.704, 0.47, 22.93], [5.95, 3.234, 24.703], [9.452, 3.23, 24.711], [2.45, 9.859, 23.219], [2.448, 8.486, 24.692], [0.7, 8.446, 22.739], [7.702, 7.192, 24.328], [0.7, 0.473, 22.933], [9.451, 4.602, 23.236], [7.71, 3.193, 22.75], [5.947, 8.488, 24.698], [7.99, 9.969, 16.453], [4.202, 8.447, 22.739], [1.208, 0.594, 19.576], [0.56, 1.998, 20.801], [2.609, 5.179, 20.982], [10.07, 1.918, 14.931], [0.475, 8.798, 20.497], [5.22, 4.966, 18.124], [7.706, 8.442, 22.741], [4.2, 5.72, 22.942], [0.451, 7.499, 16.991], [4.204, 0.473, 22.935], [5.951, 4.608, 23.233], [2.453, 3.233, 24.703], [10.291, 9.574, 15.773], [8.955, 1.836, 20.548], [7.68, 8.877, 19.228], [0.699, 7.194, 24.325], [2.552, 1.779, 21.46], [4.297, 8.749, 20.58], [9.45, 0.787, 24.749], [9.401, 4.487, 21.167], [7.703, 5.719, 22.942], [2.448, 4.606, 23.232], [4.203, 3.195, 22.746], [10.16, 9.358, 18.694], [5.538, 6.394, 15.665], [9.289, 8.73, 17.258], [3.632, 4.135, 15.963], [4.359, 0.497, 16.856], [5.421, 4.182, 13.969], [8.356, 5.327, 18.06], [7.008, 0.978, 18.431], [2.25, 5.257, 18.086], [3.798, 7.396, 19.145], [9.67, 7.164, 20.789], [3.531, 9.991, 12.657], [2.114, 7.516, 17.698], [7.421, 1.066, 14.809], [0.787, 4.288, 15.676], [6.533, 2.52, 13.768], [3.868, 2.768, 19.275], [4.295, 2.079, 20.864], [7.579, 5.879, 19.622], [8.348, 7.095, 17.336], [9.237, 0.325, 14.848], [2.005, 2.275, 17.272], [5.654, 4.634, 16.372], [2.432, 9.368, 17.742], [6.116, 2.795, 16.105], [10.079, 5.294, 18.356], [7.964, 3.601, 18.622], [9.507, 5.49, 13.198], [2.087, 4.001, 16.798]]}, "run_times": ["melt and quench of 2 cells with the learned potential PET-MAD, 64 runs (173 atoms): 2,499 to 8,274 s each on 4 vCPUs (AMD EPYC, Intel Xeon).", "r²SCAN relaxation, 127 runs (173 atoms): 129 to 1,338 s each on 16 vCPUs (AMD EPYC, Intel Xeon).", "HSE06 single point, 4 runs (173 atoms): 445 to 1,099 s each on 16 vCPUs (AMD EPYC, Intel Xeon)."]}